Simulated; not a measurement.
{"formula": "K3MnCrO8", "space_group": "R3m", "property": "band gap under pressure", "method": {"name": "r²SCAN, from cells of slightly less and more volume with the shape and atoms relaxed, at 0 K", "program": "dft", "known_error": "In our tests of r²SCAN on nine mostly stiff crystals without moments, the gap's dE/d ln V was on average 1.0 eV from the measured one and its dE/dP 7 meV per GPa, though a soft crystal's error per GPa can be many times that."}, "caution": "Some of these results are doubtful; see the notes after them.", "values": {"gap_slope_with_pressure_meV_per_GPa": -19.7, "gap_slope_with_log_volume_eV": 0.61, "least_direct_gap_slope_with_log_volume_eV": 0.56, "hydrostatic_bulk_modulus_GPa": 30.8}, "structure": {"cell": {"a": 5.755, "c": 21.16}, "sites": [["K", "3a", 0, 0, 0], ["K", "3a", 0, 0, 0.1935], ["K", "3a", 0, 0, 0.4054], ["Mn", "3a", 0, 0, 0.6066], ["Cr", "3a", 0, 0, 0.7921], ["O", "3a", 0, 0, 0.5316], ["O", "3a", 0, 0, 0.8696], ["O", "9b", 0.1547, 0.8453, 0.7653], ["O", "9b", 0.1821, 0.8179, 0.2984]], "relaxed_in": "r²SCAN", "starting_structure": "a calculated one from the Materials Project"}, "ground_state": {"method": "r²SCAN", "program": "dft", "energy_above_hull_meV_per_atom": 8, "band_gap_eV": 1.07, "magnetic_order": "none"}, "notes_on_the_results": {"notes": ["With 2% less and more volume (steps of 0.02 in ln V), and the shape and atoms relaxed, the pressure changes by +0.65 and −0.58 GPa, which is a bulk modulus of 30.8 GPa. Each 1% of volume changes a by 0.37% and c by 0.25%.", "The r²SCAN gap changes by −12 meV when squeezed and by +13 meV when stretched, so dE/d ln V is 0.61 eV and dE/dP is −19.7 meV per GPa.", "The least direct gap changes by −11 meV when squeezed and by +12 meV when stretched, so its dE/d ln V is 0.56 eV and its dE/dP is −18.3 meV per GPa.", "A slope of under 1 eV in the volume is within the method's error, so even its sign is unsure.", "The remaining notes are on the crystal's structure and ground state.", "At its size, the gap in r²SCAN is typically 20 to 40% too narrow, by our tests, and can be under half the real one."]}, "run_times": {"this_property": ["r²SCAN relaxation in a fixed cell, 5 runs (13 atoms, 196 k-points): from 9 s (1 step) to 14 s (5 steps) on 16 vCPUs (AMD EPYC), summing to 61 s.", "r²SCAN single point with band energies, 3 runs (13 atoms, 4×4×4 k-mesh, bands at 27 k-points): 14 to 15 s each on 4 vCPUs (AMD EPYC), summing to 44 s.", "Together these used 19 vCPU-minutes."]}}